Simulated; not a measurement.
{"material": "amorphous Al₂O₃ on monolayer WS₂", "family": "amorphous insulators on monolayer channels", "design": {"channel": "WS2", "host": "Al", "guest": null, "share": 0.3, "nitrogen": 0}, "what": "one periodic stack of amorphous Al₂O₃ and monolayer WS₂, with two interfaces", "formula": "Al54W12H8O85S24", "method": "A stack is periodic, with one perfect trigonal prismatic sheet of 12 formula units between the two faces of a film of the insulator. The film was melted and quenched alone by the learned potential PET-MAD, with every mass set to 25 u, and four hydrogens on each face, which extra anions balance (two H₂O in an oxide). Restraints kept it within 21 Å, the anions apart, and each hydrogen on an anion near its face. That potential, with D3's dispersion, laid the sheet on the film and set the stack's height. Then r²SCAN+rVV10 relaxed its atoms for up to about eight steps at Γ, and r²SCAN at one other k-point lined up the sheet and the film's middle by the potentials at their atoms. The insulator's edges are medians over 6 cells of the glass alone, which PET-MAD quenched and r²SCAN relaxed. They are from PBE0 with 1/ε∞ of exact exchange, in one snapshot of PET-MAD's zero-point and 300 K vibrations. The sheet is cut from the 2H crystal, as r²SCAN+rVV10 relaxes that. Its edges are the free sheet's in HSE06, each moved as spin–orbit coupling moves r²SCAN's. The code is our DFT code, but for the crystal, the spin–orbit shifts and the glass's ε∞, which are VASP's.", "check_against_measurements": {"summary": "This method failed its check, against 20 barriers for holes by photoemission on MoS₂ and WS₂ of one or more layers. A change of insulator was 1.31 eV off (root mean square), where 0.5 was allowed and predicting no change gives 1.28. The values were 1.0 eV off, and the worst, one each of TiO₂ and ZnO, 2.5 eV. Three changes of channel on silica were 0.95 eV off, against 0.57. Six conduction edges by internal photoemission were from 0.4 eV too low to 1.4 eV too high. These figures are from before hydrogen was tethered to the anions in the melt. The channel's gap, which the barrier for electrons subtracts, is unchecked, as are the density, the permittivity and the bonds.", "properties": {}}, "caveats": ["The barriers rest on the dipoles of the film's faces, which the potential and the assumed amount of hydrogen set, and the standard errors leave that out. The potential feels no long-range field, and nothing keeps a film unpolarised. So a stack's barriers are for the film's middle, between faces whose own can differ by 2 eV. An insulator that is grown on a sheet may meet it quite differently, and its screening of the sheet's gap isn't included.", "A stack has a gap if r²SCAN gives it over 0.3 eV at its one k-point. The others are averaged in, and the mean is unsound if they are the majority.", "By our own rule, a cell is partly crystallised if its cations' strongest Bragg peak is over half a perfect crystal's. Glassy ones have 0.15 to 0.4 of it, and some lie between.", "The hybrid's gaps of these glasses can miss those of real films by about 2 eV either way. Silica's is 9.9 eV against a measured 8.9 (Afanas'ev and Stesmans, 2000).", "The quick quench leaves defects in some films, such as molecules of water, or silicon with under four anions."], "against_photoemission": "In this design's mean, the barrier for holes is 0.54 eV above one group's measured value.", "this_stack": {"electron_barrier_ev": 1.526, "hole_barrier_ev": 3.634, "r2scan_gap_at_one_k_point_ev": 2.483}, "mean_of_all_stacks": {"electron_barrier_ev": 1.828, "hole_barrier_ev": 3.332, "percent_with_a_gap": 100.0}, "partly_crystallised": false, "strongest_bragg_peak_of_the_cations": 0.195, "closest_pair_across_without_hydrogen": {"atoms": "S–O", "angstrom": 2.95}, "hydrogens_on_no_anion": 0, "quench_ps": 14.7, "structure_from_learned_potential": {"lattice_angstrom": [[10.97, 0.0, 0.0], [-5.485, 9.5, 0.0], [0.0, 0.0, 25.629]], "sites_fractional": [["W", 0.1659, 0.6722, 0.0571], ["S", 0.8323, 0.337, 0.9959], ["S", 0.8317, 0.3393, 0.1171], ["W", 0.3321, 0.0046, 0.0565], ["S", 0.0, 0.6717, 0.9953], ["S", 0.9969, 0.6709, 0.1171], ["W", 0.1657, 0.1717, 0.0564], ["S", 0.8326, 0.8393, 0.9951], ["S", 0.8314, 0.8372, 0.1168], ["W", 0.3328, 0.5052, 0.0567], ["S", 0.9988, 0.1719, 0.9958], ["S", 0.9989, 0.1716, 0.1175], ["W", 0.4978, 0.8371, 0.0571], ["S", 0.1664, 0.5061, 0.9968], ["S", 0.1655, 0.5048, 0.1179], ["W", 0.4979, 0.3376, 0.0554], ["S", 0.166, 0.0052, 0.9954], ["S", 0.1654, 0.0049, 0.1173], ["W", 0.6652, 0.672, 0.0554], ["S", 0.3312, 0.3386, 0.9951], ["S", 0.3334, 0.3383, 0.1171], ["W", 0.8326, 0.0048, 0.0565], ["S", 0.4979, 0.6719, 0.9953], ["S", 0.5002, 0.6711, 0.1175], ["W", 0.6649, 0.1709, 0.0567], ["S", 0.3322, 0.8376, 0.9958], ["S", 0.3323, 0.839, 0.118], ["W", 0.8323, 0.505, 0.0555], ["S", 0.4991, 0.1705, 0.9952], ["S", 0.499, 0.173, 0.117], ["W", 0.999, 0.8383, 0.0561], ["S", 0.6653, 0.5048, 0.9943], ["S", 0.6649, 0.5048, 0.115], ["W", 0.9993, 0.3381, 0.0569], ["S", 0.6643, 0.0032, 0.9966], ["S", 0.6661, 0.0053, 0.1177], ["Al", 0.4909, 0.0485, 0.7984], ["Al", 0.5143, 0.953, 0.6748], ["Al", 0.9563, 0.99, 0.3984], ["O", 0.9825, 0.1638, 0.4235], ["Al", 0.7295, 0.0824, 0.381], ["Al", 0.1019, 0.7267, 0.534], ["Al", 0.5903, 0.4262, 0.5436], ["Al", 0.05, 0.318, 0.3822], ["O", 0.5375, 0.0051, 0.6081], ["O", 0.5399, 0.0545, 0.4989], ["O", 0.4654, 0.4771, 0.7763], ["O", 0.5596, 0.0769, 0.2755], ["Al", 0.15, 0.4941, 0.5612], ["Al", 0.0572, 0.7648, 0.7043], ["Al", 0.2177, 0.6038, 0.6649], ["O", 0.8138, 0.6495, 0.3172], ["O", 0.1762, 0.9365, 0.7288], ["O", 0.7966, 0.1367, 0.8922], ["O", 0.2867, 0.2357, 0.4199], ["Al", 0.3152, 0.1798, 0.5921], ["O", 0.7735, 0.7825, 0.4992], ["Al", 0.3258, 0.5977, 0.4412], ["O", 0.5608, 0.6552, 0.6545], ["O", 0.7572, 0.7576, 0.729], ["O", 0.139, 0.6592, 0.7116], ["O", 0.3438, 0.7782, 0.4458], ["O", 0.7545, 0.3137, 0.6875], ["O", 0.6891, 0.4094, 0.7679], ["O", 0.7447, 0.6651, 0.8163], ["O", 0.4868, 0.918, 0.8351], ["O", 0.6748, 0.352, 0.3183], ["Al", 0.1755, 0.9284, 0.8008], ["Al", 0.3378, 0.071, 0.703], ["O", 0.0028, 0.5039, 0.308], ["O", 0.0139, 0.8207, 0.5497], ["Al", 0.7335, 0.8663, 0.5506], ["O", 0.5064, 0.2469, 0.5674], ["O", 0.2684, 0.7902, 0.5551], ["O", 0.3104, 0.5921, 0.5992], ["Al", 0.8767, 0.3288, 0.6389], ["Al", 0.7353, 0.6644, 0.6391], ["O", 0.7328, 0.921, 0.8135], ["O", 0.054, 0.4724, 0.6297], ["O", 0.3062, 0.0069, 0.4421], ["O", 0.3537, 0.3642, 0.6006], ["Al", 0.6822, 0.7128, 0.4388], ["Al", 0.0842, 0.6197, 0.7805], ["O", 0.4809, 0.7207, 0.7597], ["O", 0.6666, 0.1819, 0.8126], ["O", 0.065, 0.7499, 0.4678], ["O", 0.382, 0.4978, 0.4031], ["O", 0.8065, 0.8451, 0.6082], ["Al", 0.6661, 0.5071, 0.2921], ["Al", 0.8573, 0.397, 0.5235], ["O", 0.7743, 0.2852, 0.5786], ["O", 0.025, 0.5408, 0.5365], ["O", 0.0878, 0.0745, 0.6083], ["O", 0.0274, 0.3842, 0.8948], ["O", 0.8683, 0.788, 0.4112], ["Al", 0.5673, 0.5548, 0.8351], ["Al", 0.764, 0.5968, 0.7534], ["O", 0.482, 0.4612, 0.3096], ["O", 0.5098, 0.6582, 0.8627], ["O", 0.1222, 0.7448, 0.3682], ["Al", 0.4947, 0.1124, 0.4407], ["O", 0.5571, 0.8317, 0.5426], ["O", 0.3126, 0.6253, 0.3196], ["Al", 0.3449, 0.5353, 0.7613], ["O", 0.2268, 0.2466, 0.78], ["O", 0.8598, 0.2893, 0.4766], ["O", 0.86, 0.5089, 0.3959], ["O", 0.9812, 0.1984, 0.824], ["O", 0.2022, 0.523, 0.7967], ["O", 0.9567, 0.7579, 0.6513], ["O", 0.7947, 0.9674, 0.358], ["O", 0.5357, 0.7326, 0.4449], ["O", 0.5462, 0.2892, 0.4332], ["Al", 0.9503, 0.8206, 0.4841], ["Al", 0.0564, 0.3835, 0.8281], ["O", 0.1692, 0.7741, 0.8167], ["Al", 0.7133, 0.4428, 0.4355], ["O", 0.4694, 0.0275, 0.7259], ["O", 0.1042, 0.3124, 0.558], ["Al", 0.5876, 0.1424, 0.5636], ["O", 0.0264, 0.9513, 0.8149], ["Al", 0.8484, 0.4021, 0.3394], ["Al", 0.3949, 0.5157, 0.6376], ["Al", 0.8427, 0.8529, 0.7889], ["O", 0.3833, 0.1958, 0.3243], ["Al", 0.6063, 0.7625, 0.7104], ["O", 0.4597, 0.4285, 0.5019], ["O", 0.7001, 0.533, 0.6861], ["Al", 0.9286, 0.6869, 0.3677], ["O", 0.4971, 0.3684, 0.8513], ["Al", 0.4511, 0.3977, 0.4328], ["O", 0.5699, 0.0933, 0.3809], ["O", 0.655, 0.4941, 0.2255], ["Al", 0.8664, 0.1376, 0.4778], ["O", 0.6631, 0.9382, 0.6912], ["Al", 0.0586, 0.118, 0.7876], ["Al", 0.786, 0.1052, 0.8185], ["O", 0.1831, 0.3139, 0.3384], ["O", 0.8635, 0.255, 0.3609], ["Al", 0.3988, 0.285, 0.7871], ["Al", 0.5322, 0.8787, 0.4755], ["Al", 0.1543, 0.6043, 0.3428], ["Al", 0.84, 0.076, 0.703], ["Al", 0.4135, 0.8069, 0.5874], ["O", 0.2541, 0.1819, 0.5263], ["O", 0.3157, 0.0638, 0.6368], ["Al", 0.2213, 0.1013, 0.4657], ["O", 0.3771, 0.7853, 0.6572], ["Al", 0.2148, 0.8216, 0.4274], ["O", 0.8235, 0.1781, 0.7503], ["O", 0.443, 0.2548, 0.7183], ["Al", 0.5307, 0.1738, 0.3215], ["Al", 0.7844, 0.3153, 0.7657], ["Al", 0.9909, 0.1538, 0.5895], ["O", 0.2924, 0.5042, 0.6939], ["O", 0.94, 0.0204, 0.7371], ["O", 0.7411, 0.4536, 0.503], ["O", 0.8591, 0.0549, 0.5394], ["O", 0.9036, 0.1785, 0.6443], ["O", 0.0808, 0.0184, 0.353], ["O", 0.3527, 0.091, 0.8059], ["O", 0.6326, 0.5417, 0.4214], ["Al", 0.2879, 0.366, 0.5319], ["Al", 0.6236, 0.3596, 0.7029], ["Al", 0.3419, 0.4901, 0.336], ["Al", 0.5414, 0.8004, 0.8247], ["O", 0.7092, 0.0065, 0.4455], ["O", 0.9466, 0.6708, 0.7556], ["O", 0.1444, 0.5009, 0.4017], ["O", 0.2636, 0.5067, 0.5027], ["Al", 0.9895, 0.8916, 0.6076], ["O", 0.9476, 0.4387, 0.7949], ["O", 0.6763, 0.5636, 0.5838], ["O", 0.0412, 0.9931, 0.4618], ["Al", 0.2308, 0.1792, 0.3527], ["H", 0.7428, 0.5248, 0.208], ["H", 0.4402, 0.3542, 0.3099], ["H", 0.8056, 0.9502, 0.3219], ["H", 0.4923, 0.9803, 0.2683], ["H", 0.5367, 0.3261, 0.8732], ["H", 0.714, 0.127, 0.9093], ["H", 0.053, 0.4684, 0.9142], ["H", 0.8801, 0.2317, 0.9011]]}, "structure_after_r2scan": {"lattice_angstrom": [[10.97, 0.0, 0.0], [-5.485, 9.5, 0.0], [0.0, 0.0, 25.629]], "sites_fractional": [["W", 0.1435, 0.7321, 0.0615], ["S", 0.8105, 0.398, 0.0002], ["S", 0.8106, 0.3992, 0.1225], ["W", 0.3106, 0.0651, 0.0613], ["S", 0.9773, 0.732, 0.9999], ["S", 0.9761, 0.7314, 0.1224], ["W", 0.1441, 0.2317, 0.0617], ["S", 0.8111, 0.8999, 0.9996], ["S", 0.8096, 0.8971, 0.1223], ["W", 0.3108, 0.5651, 0.061], ["S", 0.9772, 0.2309, 0.0012], ["S", 0.9773, 0.2317, 0.1231], ["W", 0.4759, 0.8976, 0.0614], ["S", 0.1436, 0.5656, 0.0005], ["S", 0.1445, 0.5654, 0.1226], ["W", 0.4772, 0.399, 0.0608], ["S", 0.144, 0.0654, 0.0001], ["S", 0.1437, 0.0645, 0.1226], ["W", 0.6435, 0.7323, 0.0602], ["S", 0.3097, 0.3979, 0.9998], ["S", 0.3115, 0.3991, 0.1225], ["W", 0.8104, 0.0649, 0.0618], ["S", 0.4762, 0.7322, 0.9994], ["S", 0.4775, 0.7314, 0.1222], ["W", 0.6434, 0.2321, 0.0617], ["S", 0.31, 0.8983, 0.0], ["S", 0.3101, 0.8984, 0.1228], ["W", 0.81, 0.5655, 0.0608], ["S", 0.4773, 0.2316, 0.0], ["S", 0.4769, 0.2327, 0.1226], ["W", 0.9768, 0.8983, 0.0611], ["S", 0.6436, 0.5652, 0.999], ["S", 0.6432, 0.567, 0.1213], ["W", 0.9772, 0.3983, 0.0617], ["S", 0.6428, 0.0649, 0.0009], ["S", 0.6429, 0.0647, 0.1228], ["Al", 0.4957, 0.0341, 0.7976], ["Al", 0.5193, 0.9388, 0.6738], ["Al", 0.9619, 0.9741, 0.3972], ["O", 0.9884, 0.1483, 0.4225], ["Al", 0.7345, 0.0661, 0.3796], ["Al", 0.1076, 0.712, 0.5328], ["Al", 0.5957, 0.4109, 0.5421], ["Al", 0.0563, 0.3019, 0.3809], ["O", 0.5429, 0.9905, 0.6071], ["O", 0.545, 0.0392, 0.4977], ["O", 0.4725, 0.4641, 0.7753], ["O", 0.5668, 0.0542, 0.2788], ["Al", 0.1558, 0.4801, 0.56], ["Al", 0.0624, 0.751, 0.7035], ["Al", 0.2227, 0.5893, 0.6641], ["O", 0.8186, 0.6323, 0.3144], ["O", 0.1812, 0.9227, 0.7281], ["O", 0.7994, 0.1176, 0.8914], ["O", 0.2924, 0.2206, 0.4184], ["Al", 0.3188, 0.165, 0.5912], ["O", 0.7796, 0.7688, 0.4978], ["Al", 0.3323, 0.5826, 0.4396], ["O", 0.5665, 0.642, 0.6536], ["O", 0.7629, 0.7448, 0.7288], ["O", 0.1442, 0.6453, 0.7106], ["O", 0.3494, 0.7629, 0.4439], ["O", 0.7596, 0.3003, 0.6861], ["O", 0.6954, 0.3962, 0.7666], ["O", 0.7495, 0.651, 0.8159], ["O", 0.4892, 0.9025, 0.8342], ["O", 0.6806, 0.3359, 0.3194], ["Al", 0.1803, 0.9143, 0.8002], ["Al", 0.343, 0.0577, 0.7024], ["O", 0.0078, 0.4881, 0.3066], ["O", 0.0195, 0.8059, 0.5486], ["Al", 0.7389, 0.8515, 0.5495], ["O", 0.5118, 0.2321, 0.566], ["O", 0.2743, 0.775, 0.5537], ["O", 0.3157, 0.5772, 0.5983], ["Al", 0.8817, 0.3146, 0.6377], ["Al", 0.7398, 0.6494, 0.6376], ["O", 0.7374, 0.9079, 0.8126], ["O", 0.0591, 0.4581, 0.6287], ["O", 0.3113, 0.9919, 0.4405], ["O", 0.3583, 0.3496, 0.5996], ["Al", 0.6877, 0.6972, 0.4378], ["Al", 0.0896, 0.606, 0.7797], ["O", 0.4869, 0.7072, 0.7588], ["O", 0.6717, 0.167, 0.811], ["O", 0.0713, 0.7353, 0.4666], ["O", 0.3881, 0.4826, 0.4013], ["O", 0.8118, 0.8298, 0.6071], ["Al", 0.6717, 0.4873, 0.2901], ["Al", 0.8629, 0.3823, 0.522], ["O", 0.7796, 0.2704, 0.5771], ["O", 0.0305, 0.5261, 0.535], ["O", 0.0929, 0.0602, 0.6069], ["O", 0.0354, 0.3747, 0.8947], ["O", 0.8737, 0.7719, 0.4096], ["Al", 0.572, 0.5404, 0.8351], ["Al", 0.7691, 0.5836, 0.7529], ["O", 0.4887, 0.4466, 0.3072], ["O", 0.5139, 0.6442, 0.8618], ["O", 0.1267, 0.7291, 0.3666], ["Al", 0.5, 0.0972, 0.4396], ["O", 0.5623, 0.8162, 0.5415], ["O", 0.3168, 0.6078, 0.3181], ["Al", 0.3512, 0.5219, 0.7606], ["O", 0.2326, 0.2326, 0.7785], ["O", 0.8642, 0.2739, 0.4752], ["O", 0.8667, 0.4955, 0.3946], ["O", 0.987, 0.1859, 0.8232], ["O", 0.2085, 0.5093, 0.7958], ["O", 0.9622, 0.7435, 0.6502], ["O", 0.8014, 0.953, 0.3567], ["O", 0.5411, 0.7167, 0.4441], ["O", 0.5515, 0.2739, 0.4321], ["Al", 0.9556, 0.8047, 0.4827], ["Al", 0.0629, 0.3714, 0.8281], ["O", 0.1737, 0.76, 0.816], ["Al", 0.7188, 0.4276, 0.4339], ["O", 0.4737, 0.0127, 0.7249], ["O", 0.1092, 0.2979, 0.5565], ["Al", 0.5927, 0.1275, 0.5625], ["O", 0.0316, 0.9381, 0.8144], ["Al", 0.855, 0.3865, 0.3389], ["Al", 0.4004, 0.5011, 0.637], ["Al", 0.8477, 0.839, 0.789], ["O", 0.3888, 0.1785, 0.3227], ["Al", 0.6127, 0.7494, 0.7097], ["O", 0.4652, 0.4138, 0.5007], ["O", 0.7061, 0.5208, 0.6854], ["Al", 0.9334, 0.6719, 0.3653], ["O", 0.5002, 0.3537, 0.8505], ["Al", 0.4567, 0.3827, 0.4316], ["O", 0.5755, 0.0773, 0.38], ["O", 0.6525, 0.4535, 0.2246], ["Al", 0.872, 0.1229, 0.4766], ["O", 0.6689, 0.9249, 0.6904], ["Al", 0.0641, 0.1051, 0.7867], ["Al", 0.7921, 0.0924, 0.8175], ["O", 0.1891, 0.2977, 0.3371], ["O", 0.8699, 0.2392, 0.36], ["Al", 0.4044, 0.2714, 0.7864], ["Al", 0.5374, 0.8631, 0.4743], ["Al", 0.1597, 0.589, 0.341], ["Al", 0.846, 0.0629, 0.7021], ["Al", 0.4191, 0.7917, 0.5865], ["O", 0.2596, 0.1671, 0.525], ["O", 0.3213, 0.0503, 0.6361], ["Al", 0.2263, 0.0864, 0.4644], ["O", 0.3822, 0.771, 0.6562], ["Al", 0.2202, 0.8063, 0.4257], ["O", 0.8309, 0.1661, 0.749], ["O", 0.4493, 0.2415, 0.7176], ["Al", 0.5361, 0.1572, 0.3208], ["Al", 0.7904, 0.3021, 0.7646], ["Al", 0.9962, 0.1398, 0.5883], ["O", 0.2983, 0.4904, 0.6932], ["O", 0.9462, 0.0078, 0.7361], ["O", 0.7462, 0.4384, 0.5016], ["O", 0.8645, 0.04, 0.5381], ["O", 0.9084, 0.1641, 0.643], ["O", 0.0873, 0.0023, 0.3523], ["O", 0.3577, 0.0773, 0.8047], ["O", 0.638, 0.5265, 0.4202], ["Al", 0.2934, 0.3517, 0.5308], ["Al", 0.6296, 0.3471, 0.7018], ["Al", 0.3482, 0.4743, 0.3342], ["Al", 0.5459, 0.7868, 0.8242], ["O", 0.7151, 0.9911, 0.4443], ["O", 0.9517, 0.6569, 0.7547], ["O", 0.1493, 0.4847, 0.4002], ["O", 0.2696, 0.4922, 0.5012], ["Al", 0.9954, 0.8772, 0.6067], ["O", 0.9535, 0.4254, 0.7941], ["O", 0.6807, 0.5478, 0.5826], ["O", 0.0463, 0.9773, 0.4607], ["Al", 0.2371, 0.1627, 0.3512], ["H", 0.7345, 0.4695, 0.2054], ["H", 0.4457, 0.3402, 0.3066], ["H", 0.8059, 0.9289, 0.3208], ["H", 0.5432, 0.0372, 0.2426], ["H", 0.5242, 0.3077, 0.8772], ["H", 0.716, 0.1037, 0.9094], ["H", 0.0509, 0.4575, 0.9131], ["H", 0.8811, 0.2116, 0.9014]]}, "definitions": "The barrier for holes is the channel's valence edge less the insulator's, and that for electrons is the insulator's conduction edge less the channel's. By our own rule, the glass's valence edge passes over one filled level for every 20 anions, which in oxides usually puts it 0.2 to 0.7 eV under the highest, and with nitrogen can put it further. Its conduction edge passes over up to as many empty levels that are spread over fewer than ten atoms.", "run_times": ["r²SCAN and HSE06 on the channel in our DFT code, 2 runs (3 to 12 atoms): 22 to 28 s each on 16 vCPUs (AMD EPYC, Intel Xeon).", "melt, quench and vibrations of the glass with PET-MAD, 6 runs (125 atoms): 1,840 to 2,189 s each on 4 vCPUs (Intel Xeon).", "r²SCAN relaxation of the glass in our DFT code, 6 runs (125 atoms): 111 to 282 s each on 16 vCPUs (AMD EPYC, Intel Xeon).", "levels of the glass in our DFT code, once with HSE06 and twice with dielectric-dependent PBE0, 6 runs (125 atoms): 141 to 354 s each on 16 vCPUs (AMD EPYC, Intel Xeon).", "melt and quench of the film with PET-MAD, 16 runs (147 atoms): 1,291 to 2,036 s each on 4 vCPUs (AMD EPYC, Intel Xeon).", "relaxation of the sheet on the film with PET-MAD and D3, 16 runs (183 atoms): 324 to 704 s each on 4 vCPUs (AMD EPYC, Intel Xeon).", "r²SCAN+rVV10 relaxation of the stack in our DFT code, 16 runs (183 atoms): 49 to 103 s each on 16 vCPUs (AMD EPYC, Intel Xeon)."]}